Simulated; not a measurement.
{"property": "XPS core-level shifts at a defect", "host": "wurtzite GaN", "formula": "GaN", "space_group": "P6_3mc", "defect": "Sn on a site of Ga", "symbol": "Sn_Ga(+1)", "charge": 1, "series": ["Core-level shifts of the host's atoms around a guest on a site of Ga in wurtzite GaN"], "method": "Every value is calculated by DFT, and not measured, in the plane-wave PAW program VASP 6.6.1. The cell has 156 sites, on a lattice from r²SCAN in our DFT code, with one mean-value k-point, a cutoff of 410 eV, a finer grid for the density than usual and the PAW files Ga_d_GW, N and Sn_d. The start is the lowest state of this charge in an earlier search of many sites, shapes and spins, in r²SCAN and HSE06. Its relaxation is in the meta-GGA r²SCAN, as a closed shell. That state's bonds, charges and core levels are used to choose at most three atoms, within 5.5 Å of the defect. On that structure, r²SCAN, the screened hybrid HSE06 and the GGA PBEsol give each one's binding energy as the difference of two total energies (ΔSCF), without and with a whole core hole. Its electron leaves the cell, the valence electrons relax, and the atoms and the other core electrons are held. The hole has no spin, and there is no spin–orbit coupling. Such an energy holds a constant of the PAW file, so only its shift is given, from a reference in the same supercell. Our own code aligns each cell with the perfect one by its far atoms' core levels, and takes out the potential of a charged defect's images, as Kumagai and Oba's point charges (Phys. Rev. B 89, 195205) in the crystal's calculated static permittivity. Bader charges are from critic2, with the smooth valence density summed in the whole density's basins, so they can differ from all-electron ones. The warm-ups start from neutral atoms' density, which in a charged cell draws a harmless warning from VASP's mixer (BRMIX).", "definitions": "A positive shift is to a higher binding energy. It's that between two peaks of one sample, with one Fermi level, in the limit of few defects. A defect that moves the Fermi level also moves all the peaks together, which isn't counted. A charged defect's own potential is counted, with no screening by free carriers or by a nearby defect of the other sign. The initial-state part is from the Kohn–Sham core level in the ground state, and the screening part is the rest, which is negative where the electrons screen the hole better than at the reference. The final state is the one that an SCF with a closed shell reached, and there are no satellites, widths or intensities. Few atoms lie beside a dilute defect, so a shift doesn't show that its peak could be seen. A small v is a vacancy.", "lab_check": "This method missed its lab check, whose mark was a mean miss of 25%. On 36 shifts of a host's atom with one or two known bonds changed, r²SCAN's mean miss was 0.63 eV, or 56% of the measured shifts' mean size (59% in HSE06 and 52% in PBEsol). Of the 34 that were measured at 0.3 eV or more, it gave 33 the right sign and 1 almost no shift, but it gave the smaller shift of Si–H in silicon the wrong sign. All are lines of O, C, Si, Ge or As, so no metal's line was checked, and none was measured at a lone defect in a bulk crystal. They are of the same bond at a surface, at an interface or in a film, where its strain, screening and charge differ. Our shift was too large in 13 of the 14 where our defect was charged (mostly O–H), and too small in 15 of the 22 where it was neutral. On 6 shifts between two forms of a guest, mostly in heavily doped or implanted samples, r²SCAN's mean miss was 2.55 eV (89%), with every sign right. Most of that miss is from two shifts in SiO₂ between forms of opposite charge, which it made about 2.5 times too large.", "known_error": "In our tests in r²SCAN, a cell about twice as large moved 35 shifts at 16 charged defects by a mean 0.02 eV (1.5% of their mean size) and at most 0.08, and 12 shifts at 6 neutral ones by a mean 0.04 eV (6%) and at most 0.15, at a deep defect in silicon. A cutoff of 600 eV with harder PAW files for the light elements moved 20 shifts by a mean 0.01 eV (0.7%). Like atoms' core levels in the perfect cells differ by up to 0.04 eV, and mostly by under 0.01, so a shift of under 0.1 eV means little. Searching 61 defects again, with three times the random moves, found a lower state at 7 of their 183 stable charges (4%).", "notes": ["Sn's own line isn't given, as this defect is the reference for Sn's other forms in this crystal."], "lines": [{"line": "N 1s", "atom": "N5", "which": "the N whose bonds the defect changes most, or one of several such, which is on or near a site of its own, 2.1 Å from the nearest part of the defect", "neighbours_in_r²SCAN": "3 Ga at 1.97 Å and 1 Sn at 2.05 Å", "Bader_charge_in_r²SCAN_e": -1.6, "against": "the line of N in the perfect crystal", "shift_eV": {"r²SCAN": 0.74, "HSE06": 0.78, "PBEsol": 0.71}, "agreement_between_methods": "The three methods agree on the sign. They span 0.07 eV, or 9% of their mean size.", "parts_in_r²SCAN_eV": {"initial_state": 0.83, "screening": -0.09}, "alignment_and_images_included_in_r²SCAN_eV": 0.42, "reference_sites_in_r²SCAN": [{"neighbours": "4 Ga at 1.95 Å", "Bader_charge_e": -1.61}]}, {"line": "Ga 2p", "atom": "Ga16", "which": "of the Ga at and around the defect, the one with the largest initial-state shift, which is on or near a site of its own, 3.2 Å from the nearest part of the defect", "neighbours_in_r²SCAN": "4 N at 1.93 to 1.97 Å", "Bader_charge_in_r²SCAN_e": 1.62, "against": "the line of Ga in the perfect crystal", "shift_eV": {"r²SCAN": 0.45, "HSE06": 0.46, "PBEsol": 0.44}, "agreement_between_methods": "The three methods agree on the sign. They span 0.02 eV, or 4% of their mean size.", "parts_in_r²SCAN_eV": {"initial_state": 0.46, "screening": -0.01}, "alignment_and_images_included_in_r²SCAN_eV": 0.4, "reference_sites_in_r²SCAN": [{"neighbours": "4 N at 1.95 Å", "Bader_charge_e": 1.61}]}], "structure_in_r²SCAN": {"shape": "One Sn lies on a 4-fold site of Ga, with 4 N at 2.04 to 2.05 Å.", "largest_force_eV_per_Å": 0.03, "triplet_above_the_closed_shell_at_this_structure_and_k_point_eV": 3.07, "nearest_and_most_shifted_atoms": {"columns": "atom, x, y and z (Å from the defect's middle), Bader charge (e), and initial-state shift (eV; Ga 2p and N 1s) from its own site in the perfect crystal, or for one of the defect's own atoms from its reference", "rows": ["Sn1 0.000 0.000 0.000 +2.00 –", "N2 -1.673 -0.964 -0.659 -1.60 +0.82", "N3 1.673 -0.965 -0.659 -1.60 +0.82", "N4 0.000 1.932 -0.658 -1.60 +0.82", "N5 -0.001 -0.001 2.051 -1.60 +0.83", "N6 0.000 0.000 -3.192 -1.62 +0.52", "Ga7 -1.618 -0.933 -2.631 +1.62 +0.46", "Ga8 0.000 1.869 -2.632 +1.62 +0.46", "Ga9 1.618 -0.934 -2.632 +1.62 +0.46", "Ga10 1.626 2.800 0.020 +1.62 +0.45", "Ga11 1.614 -2.807 0.018 +1.62 +0.45", "Ga12 -1.625 2.802 0.018 +1.62 +0.45", "Ga13 3.239 0.005 0.019 +1.62 +0.45", "Ga14 -1.616 -2.808 0.018 +1.62 +0.45", "Ga15 0.000 1.876 2.643 +1.62 +0.45", "Ga16 1.625 -0.938 2.643 +1.62 +0.46"]}, "primitive_cell_Å": ["3.1839 0.0000 0.0000", "-1.5920 2.7574 0.0000", "0.0000 0.0000 5.1846"], "supercell_matrix": [[3, -1, 1], [-2, -3, 2], [1, -2, -2]], "nearest_image_Å": 12.6}, "run_times": ["r²SCAN relaxation in VASP, with core levels and a triplet's single point (156 atoms): 864 s on 16 vCPUs (AMD EPYC).", "r²SCAN relaxation of the perfect cell in VASP, with core levels (156 atoms): 701 s on 16 vCPUs (AMD EPYC).", "r²SCAN single point in VASP, and its Bader charges in critic2, 2 runs (156 atoms): 605 to 690 s each on 16 vCPUs (AMD EPYC).", "r²SCAN single points without a core hole and with each, in VASP, from a semilocal warm-up, 3 runs (156 atoms): 970 to 1,311 s each on 16 vCPUs (AMD EPYC).", "HSE06 single point without a core hole, in VASP, from a semilocal warm-up, 2 runs (156 atoms): 2,713 to 3,015 s each on 16 vCPUs (AMD EPYC).", "HSE06 single point with a core hole, in VASP, from a semilocal warm-up, 4 runs (156 atoms): 1,786 to 3,158 s each on 16 vCPUs (AMD EPYC, Intel Xeon).", "PBEsol single points without a core hole and with each, in VASP, from a semilocal warm-up, 3 runs (156 atoms): 486 to 1,017 s each on 16 vCPUs (AMD EPYC).", "PBEsol single point without a core hole, in VASP, from a semilocal warm-up (156 atoms): 181 s on 16 vCPUs (Intel Xeon)."]}